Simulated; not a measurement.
{"formula": "NbPS", "space_group": "Immm", "property": "plasma frequency and Fermi velocity", "method": {"name": "r²SCAN", "program": "The DFT code and BoltzTraP2 26.3.1", "known_error": "In our tests on 28 metals, its plasma frequencies missed the measured ones by 13% in the median and were mostly too high, most of all in the magnets Fe and FeSn, at 1.7 and 2.6 times the measured."}, "notes": ["BoltzTraP2 interpolated the bands from 408 irreducible k-points. The sums over the Fermi surface are at 300 K, without spin–orbit coupling. The plasma frequency is Drude's, unscreened. All electrons are taken to have one mean free path λ, which isn't calculated. Correlations that make electrons heavier are left out."], "structure": {"cell": {"a": 3.494, "b": 4.716, "c": 11.91}, "sites": [["Nb", "4i", 0, 0, 0.3774], ["P", "4g", 0, 0.2377, 0], ["S", "4j", 0.5, 0, 0.2136]], "relaxed_in": "r²SCAN", "starting_structure": "a measured one from the Crystallography Open Database"}, "values": {"plasma_frequency_eV": 2.69, "rms_fermi_velocity_1e5_m_per_s": 3.2, "resistivity_times_mean_free_path_1e-16_ohm_m2": 23.3, "lowest_plasma_frequency_eV": 1.7, "highest_plasma_frequency_eV": 3.13, "resistivity_times_mean_free_path_along_best_axis_1e-16_ohm_m2": 18.2, "resistivity_times_mean_free_path_along_worst_axis_1e-16_ohm_m2": 49.1}, "ground_state": {"method": "r²SCAN", "program": "dft", "energy_above_hull_meV_per_atom": 42, "magnetic_order": "none"}, "notes_on_the_results": {"notes": ["The plasma frequency is 3.13 eV along b, 3.02 along a and 1.70 along c, with a root mean square of 2.69.", "The resistivity times λ is 18.2 × 10⁻¹⁶ Ω m² along a, 18.8 along b and 49.1 along c, with a harmonic mean of 23.3."]}, "run_times": {"this_property": ["r²SCAN single point with band energies (6 atoms, 480 k-points, bands at 149 k-points): 11 s on 4 vCPUs (AMD EPYC).", "r²SCAN single point with band energies, 2 runs (6 atoms, 480 k-points): 4 s (bands at 408 k-points) and 5 s (bands at 320 k-points) on 16 vCPUs (AMD EPYC).", "BoltzTraP2, band interpolation and Boltzmann transport, 2 runs (6 atoms, 3 bands): 2 s (149 irreducible k-points) and 3 s (408 irreducible k-points) on 4 vCPUs (AMD EPYC).", "Together these used 3.5 vCPU-minutes."]}}